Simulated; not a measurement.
{"formula": "Ti2Pd2GaBi", "space_group": "I-42d", "property": "elastic stiffness", "method": {"name": "r²SCAN, from the stresses under strains of about 1% with the atoms relaxed, at 0 K", "program": "dft", "known_error": "In our tests of r²SCAN on semiconductors and insulators without moments, the bulk modulus was typically 6% from the measured one (167 crystals), and the shear modulus 4%, mostly too high (57)."}, "notes": ["The constants are the independent ones, in Voigt's notation, with x along a and y in the plane of a and b.", "The first three moduli are a polycrystal's, as Hill's means of Reuss's and Voigt's bounds, and they give the sound speeds and the Debye temperature. The hydrostatic bulk modulus is a single crystal's, in the limit of zero pressure. The minimum conductivity is Cahill's estimate of what vibrations alone would carry in the same solid fully disordered, at high temperature, and isn't the crystal's.", "An elastically stable crystal can still have unstable vibrations.", "The values leave out spin–orbit coupling.", "The remaining notes are on the crystal's structure and ground state.", "Without spin–orbit coupling, the gap in r²SCAN of a compound of Pb, Bi or Po can be far wider than the real one, as it is in PbTe and Bi₂Te₃."], "values": {"bulk_modulus_GPa": 123, "shear_modulus_GPa": 45.3, "young_modulus_GPa": 121, "poisson_ratio": 0.34, "elastically_stable": true, "elastic_constants_GPa": {"C11": 166, "C12": 104, "C13": 101, "C33": 166, "C44": 57.1, "C66": 56.7}, "density_g_per_cm3": 8.46, "hydrostatic_bulk_modulus_GPa": 123, "bulk_modulus_bounds_GPa": [123, 123], "shear_modulus_bounds_GPa": [43.6, 47.1], "universal_anisotropy_index": 0.4, "bulk_over_shear_modulus": 2.72, "young_moduli_along_x_y_z_GPa": [88.2, 88.2, 90.8], "linear_compressibilities_along_x_y_z_per_TPa": [2.66, 2.66, 2.81], "longitudinal_sound_speed_km_per_s": 4.66, "transverse_sound_speed_km_per_s": 2.31, "mean_sound_speed_km_per_s": 2.6, "debye_temperature_K": 289, "minimum_lattice_thermal_conductivity_W_per_m_K": 0.72}, "structure": {"cell": {"a": 6.145, "c": 12.204}, "sites": [["Ti", "8c", 0, 0, 0.2426], ["Pd", "8d", 0.2318, 0.25, 0.125], ["Ga", "4a", 0, 0, 0], ["Bi", "4b", 0, 0, 0.5]], "relaxed_in": "r²SCAN", "starting_structure": "a calculated one from the Open Quantum Materials Database"}, "ground_state": {"method": "r²SCAN", "program": "dft", "energy_above_hull_meV_per_atom": 36, "magnetic_order": "none"}, "run_times": {"this_property": ["r²SCAN relaxation in a fixed cell for the elastic constants, 5 runs (12 atoms, 245 k-points): from 9 s (1 step) to 48 s (4 steps) on 16 vCPUs (AMD EPYC), summing to 2.6 min."]}}